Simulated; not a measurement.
{"formula": "Li2TeO4", "space_group": "P4_122", "property": "band gap under pressure", "method": {"name": "r²SCAN, from cells of slightly less and more volume with the shape and atoms relaxed, at 0 K", "program": "dft", "known_error": "In our tests of r²SCAN on nine mostly stiff crystals without moments, the gap's dE/d ln V was on average 1.0 eV from the measured one and its dE/dP 7 meV per GPa, though a soft crystal's error per GPa can be many times that."}, "notes": ["The slopes leave out spin–orbit coupling, which can change them.", "The remaining notes are on the crystal's structure and ground state.", "The gap in r²SCAN is typically 20 to 30% too narrow, by our tests."], "values": {"gap_slope_with_pressure_meV_per_GPa": 42.1, "gap_slope_with_log_volume_eV": -3.16, "least_direct_gap_slope_with_log_volume_eV": -3.08, "hydrostatic_bulk_modulus_GPa": 75.0}, "structure": {"cell": {"a": 6.036, "c": 8.305}, "sites": [["Li", "4a", 0, 0.2076, 0], ["Li", "4c", 0.2455, 0.2455, 0.375], ["Te", "4b", 0.5, 0.2299, 0], ["O", "8d", 0.0309, 0.2683, 0.7446], ["O", "8d", 0.2751, 0.4808, 0.9841]], "relaxed_in": "r²SCAN", "starting_structure": "a calculated one from the Materials Project"}, "ground_state": {"method": "r²SCAN", "program": "dft", "energy_above_hull_meV_per_atom": 0, "band_gap_eV": 3.26, "band_gap_with_spin_orbit_eV": 3.27, "magnetic_order": "none"}, "notes_on_the_results": {"notes": ["With 2% less and more volume (steps of 0.02 in ln V), and the shape and atoms relaxed, the pressure changes by +1.58 and −1.42 GPa, which is a bulk modulus of 75.0 GPa. Each 1% of volume changes a by 0.31% and c by 0.38%.", "The r²SCAN gap changes by +65 meV when squeezed and by −62 meV when stretched, so dE/d ln V is −3.16 eV and dE/dP is 42.1 meV per GPa.", "The least direct gap changes by +63 meV when squeezed and by −60 meV when stretched, so its dE/d ln V is −3.08 eV and its dE/dP is 41.1 meV per GPa."]}, "run_times": {"this_property": ["r²SCAN relaxation in a fixed cell, 5 runs (28 atoms, 150 k-points): from 13 s (1 step) to 33 s (5 steps) on 16 vCPUs (AMD EPYC), summing to 2.0 min.", "r²SCAN single point with band energies, 3 runs (28 atoms, 36 k-points, bands at 16 k-points): 18 to 20 s each on 4 vCPUs (AMD EPYC), summing to 57 s.", "Together these used 36 vCPU-minutes."]}}